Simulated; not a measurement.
{"formula": "Li2ZnGeO4", "space_group": "Pmn2_1", "property": "band gap under pressure", "method": {"name": "r²SCAN, from cells of slightly less and more volume with the shape and atoms relaxed, at 0 K", "program": "dft", "known_error": "In our tests of r²SCAN on nine mostly stiff crystals without moments, the gap's dE/d ln V was on average 1.0 eV from the measured one and its dE/dP 7 meV per GPa, though a soft crystal's error per GPa can be many times that."}, "notes": ["The remaining notes are on the crystal's structure and ground state.", "The gap in r²SCAN is typically 20 to 30% too narrow, by our tests."], "structure": {"cell": {"a": 6.229, "b": 5.466, "c": 5.024}, "sites": [["Li", "4b", 0.2491, 0.1663, 0], ["Zn", "2a", 0, 0.3329, 0.4984], ["Ge", "2a", 0, 0.6701, 0.9941], ["O", "2a", 0, 0.3643, 0.1062], ["O", "2a", 0, 0.6699, 0.6437], ["O", "4b", 0.2307, 0.8248, 0.1091]], "relaxed_in": "r²SCAN", "starting_structure": "a calculated one from the Materials Cloud three-dimensional crystals database, as copied in the data set Massive Atomic Diversity"}, "values": {"gap_slope_with_pressure_meV_per_GPa": 31.6, "gap_slope_with_log_volume_eV": -2.97, "least_direct_gap_slope_with_log_volume_eV": -2.97, "hydrostatic_bulk_modulus_GPa": 94.1}, "ground_state": {"method": "r²SCAN", "program": "dft", "energy_above_hull_meV_per_atom": 0, "band_gap_eV": 3.83, "magnetic_order": "none"}, "notes_on_the_results": {"notes": ["With 2% less and more volume (steps of 0.02 in ln V), and the shape and atoms relaxed, the pressure changes by +1.96 and −1.80 GPa, which is a bulk modulus of 94.1 GPa. Each 1% of volume changes a by 0.21%, b by 0.43% and c by 0.36%.", "The r²SCAN gap changes by +58 meV when squeezed and by −61 meV when stretched, so dE/d ln V is −2.97 eV and dE/dP is 31.6 meV per GPa.", "The gap stays direct, so the least direct gap has nearly the same slope."]}, "run_times": {"this_property": ["r²SCAN relaxation in a fixed cell, 6 runs (16 atoms, 240 k-points): from 10 s (2 steps) to 32 s (5 steps) on 16 vCPUs (AMD EPYC), summing to 1.9 min.", "r²SCAN single point with band energies, 3 runs (16 atoms, 54 k-points, bands at 57 k-points): 18 s each on 4 vCPUs (AMD EPYC), summing to 54 s.", "Together these used 35 vCPU-minutes."]}}